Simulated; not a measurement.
{"formula": "C9H10AgNO3", "space_group": "P2_1", "property": "refractive index and optical absorption", "method": {"name": "r²SCAN+rVV10 by independent particles, moved to HSE06's gap, without excitons, local fields, phonons or spin–orbit coupling", "program": "dft", "known_error": "In our tests on 54 crystals with direct gaps over 1.2 eV, it missed the refractive index measured below the gap by 3% on average, while Abbe numbers were about a quarter too high, and absorption near the edge was often only half the measured."}, "notes": ["Local fields would lower the index and the absorption most for light polarised perpendicular to its chains.", "Coordinates of k are in the reciprocal axes of the conventional cell.", "The remaining notes are on the crystal's structure and ground state.", "r²SCAN+rVV10 puts Cu's and Ag's filled d levels too high, so such a compound's gap is typically 0.6 to 1.1 eV too narrow, and can close."], "structure": {"cell": {"a": 7.269, "b": 7.122, "c": 8.883, "beta": 100.73}, "sites": [["Ag", "2a", 0.0484, 0.0006, 0.1224], ["C", "2a", 0.0482, 0.8106, 0.4047], ["C", "2a", 0.0808, 0.4837, 0.2415], ["C", "2a", 0.0921, 0.0711, 0.7686], ["C", "2a", 0.1122, 0.2359, 0.6883], ["C", "2a", 0.2219, 0.7235, 0.4176], ["C", "2a", 0.2392, 0.5596, 0.335], ["C", "2a", 0.3004, 0.3284, 0.7041], ["C", "2a", 0.3576, 0.4417, 0.8531], ["C", "2a", 0.4419, 0.0088, 0.1398], ["O", "2a", 0.3151, 0.8871, 0.0954], ["O", "2a", 0.41, 0.4791, 0.3503], ["O", "2a", 0.4108, 0.1722, 0.1786], ["N", "2a", 0.2272, 0.5984, 0.8589], ["H", "2a", 0.0367, 0.9379, 0.4696], ["H", "2a", 0.0948, 0.3544, 0.1793], ["H", "2a", 0.2146, 0.01, 0.8406], ["H", "2a", 0.2233, 0.6793, 0.7637], ["H", "2a", 0.2772, 0.6843, 0.95], ["H", "2a", 0.303, 0.4231, 0.6077], ["H", "2a", 0.3456, 0.7841, 0.4882], ["H", "2a", 0.3552, 0.3509, 0.952], ["H", "2a", 0.4077, 0.2218, 0.7016], ["H", "2a", 0.4047, 0.3649, 0.2876]], "relaxed_in": "r²SCAN+rVV10", "starting_structure": "a measured one from the Crystallography Open Database"}, "values": {"refractive_index_at_long_wavelengths": 1.76, "electronic_permittivity": 3.11, "refractive_index_at_589_nm": 1.8, "refractive_index_at_589_nm_by_polarisation": {"at 10° from c": 1.68, "along b": 1.83, "nearly perpendicular to the bc plane": 1.89}, "birefringence_at_long_wavelengths": 0.193, "birefringence_at_589_nm": 0.216, "abbe_number": 26, "onset_of_direct_absorption_at_1_per_μm_eV": 4.6, "onset_above_band_gap_eV": 0.21, "onset_of_direct_absorption_at_10_per_μm_eV": 4.77, "direct_absorption_at_589_nm_per_μm": 0, "efficiency_of_an_ideal_solar_cell_0.5_μm_thick_by_direct_absorption_percent": 0.0}, "ground_state": {"method": "r²SCAN+rVV10", "program": "dft", "energy_above_hull_meV_per_atom": 184, "magnetic_order": "none"}, "notes_on_the_results": {"notes": ["Every transition is moved up by 0.97 eV, which makes the least direct gap 4.60 eV, as in HSE06. The band gap in HSE06 is 4.39 eV, and without phonons nothing is absorbed between the two.", "The transition across r²SCAN+rVV10's least direct gap, at the zone-boundary point k = (0, 0, 0.5), is weak: its Kane energy 2|p|²/m is 0.27 eV, as a mean over polarisations. The first transition at that point whose mean Kane energy is 1 eV or more lies 1.67 eV higher.", "The polarisations' onsets lie close together: their spread, from where one reaches 1 per μm to where all do, is 0.03 eV.", "Up to 12 eV, the mean ε₂, smoothed, has 6 peaks, of which the lowest in energy and the most prominent are 3.0 at 5.2 eV, 2.8 at 6.4 eV, 2.5 at 7.6 eV and 1.8 at 9.6 eV.", "The onsets share the error of HSE06's gap. In our tests on crystals other than halides to which it gave 4 to 6 eV, HSE06 missed 14 measured band gaps by 0.4 eV on average, nearly always too narrow, and 28 edges of absorption by as much, either way."]}, "run_times": {"this_property": ["HSE06 single point with band energies (48 atoms, 18 k-points, bands at 6 k-points): 64 s on 16 vCPUs (AMD EPYC).", "r²SCAN+rVV10 single point with independent-particle optics, 2 runs (48 atoms, 40 k-points): 32 s (1 k-point for the optics, 72 empty bands) and 5.9 min (113 empty bands) on 16 vCPUs (AMD EPYC).", "Together these used 2.0 vCPU-hours."]}}